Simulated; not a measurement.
{"formula": "ScZr2FeCu2Al3", "space_group": "Amm2", "property": "electric field gradients and quadrupole couplings", "method": {"name": "r²SCAN", "program": "dft", "known_error": "In our tests on 74 crystals, none a known magnet or with a U, 83 quadrupole couplings lay typically 10% from the measured ones, but small ones can be far off, and in four salts with nearly degenerate d orbitals Fe's Mössbauer splittings were mostly 1.6 to 3 times too large."}, "notes": ["The gradients are for atoms at rest. Vzz is the tensor's principal value of largest size. A coupling is the size of eQVzz/h, for the isotope's tabulated quadrupole moment Q (Stone, IAEA, INDC(NDS)-0833, 2021). A site's number counts its element's sites in the structure's order.", "The gradients are those of the magnetic state, whose order, uneven filling of the orbitals or slight distortion can give a site a gradient or an asymmetry that the structure's symmetry forbids. Where it makes a site's atoms differ, the largest is given. An NQR line leaves out the hyperfine field of that order, which would split it.", "The remaining notes are on the crystal's structure and ground state.", "r²SCAN puts the magnetic metals Cr, Fe and Co too low in energy beside many of their compounds, so one that has been made can seem unstable, most of all where that element is among its competing phases.", "r²SCAN can give a metal moments that are too large, or that the real one lacks, and can choose the wrong order."], "caution": "Some of these results are doubtful; see the notes after them.", "structure": {"cell": {"a": 4.113, "b": 11.048, "c": 6.547}, "sites": [["Sc", "2a", 0, 0, 0], ["Zr", "4d", 0, 0.2047, 0.3715], ["Fe", "2a", 0, 0, 0.5894], ["Cu", "4e", 0.5, 0.1653, 0.0801], ["Al", "2b", 0.5, 0, 0.3437], ["Al", "4e", 0.5, 0.1223, 0.7023]], "relaxed_in": "r²SCAN", "starting_structure": "a calculated one from the Open Quantum Materials Database"}, "values": {"sites": {"Sc": {"Vzz_1e21_V_per_m2": -3.03, "asymmetry": 0.17, "isotope": "45Sc", "quadrupole_coupling_size_MHz": 16.1, "highest_NQR_line_MHz": 3.44}, "Zr": {"Vzz_1e21_V_per_m2": -4.67, "asymmetry": 0.06, "isotope": "91Zr", "quadrupole_coupling_size_MHz": 19.9, "highest_NQR_line_MHz": 5.95}, "Fe": {"Vzz_1e21_V_per_m2": 4.24, "asymmetry": 0.78}, "Cu": {"Vzz_1e21_V_per_m2": 4.42, "asymmetry": 1.0, "isotope": "63Cu", "quadrupole_coupling_size_MHz": 23.5, "highest_NQR_line_MHz": 13.6}, "Al1": {"Vzz_1e21_V_per_m2": -1.13, "asymmetry": 0.05, "isotope": "27Al", "quadrupole_coupling_size_MHz": 4.01, "highest_NQR_line_MHz": 1.2}, "Al2": {"Vzz_1e21_V_per_m2": -1.37, "asymmetry": 0.62, "isotope": "27Al", "quadrupole_coupling_size_MHz": 4.84, "highest_NQR_line_MHz": 1.36}}}, "ground_state": {"method": "r²SCAN", "program": "dft", "energy_above_hull_meV_per_atom": 65, "magnetic_order": "antiferromagnetic"}, "notes_on_the_results": {"notes": ["By Löwdin's projections, Cu's d orbitals hold 9.65 electrons, and dxy + dx²−y² − (dxz + dyz)/2 − dz² is −0.01, with z along the axis of Vzz. These counts move charge from anions to cations, so they compare only between sites with like neighbours, and to about 0.03 electron. A positive imbalance makes Vzz more positive, but uneven p orbitals, which aren't counted, often outweigh it.", "At Sc, Zr, Fe, Al1 and Al2, a coarser mesh of k-points may change the gradient by up to a quarter, or by 0.04 × 10²¹ V/m² where it is small.", "Where the asymmetry is near 1, Vzz's sign and axis say little."]}, "run_times": {"this_property": ["r²SCAN single point with electric field gradients, 2 runs (18 atoms, spin-polarised): 74 s (360 k-points) and 2.3 min (600 k-points) on 16 vCPUs (AMD EPYC).", "r²SCAN single point (18 atoms, 360 k-points, spin-polarised): 87 s on 16 vCPUs (AMD EPYC).", "Together these used 79 vCPU-minutes."]}}